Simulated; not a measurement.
{"formula": "CsRb2RuF6", "space_group": "Pmmn", "property": "orbital make-up of the electronic states", "method": {"name": "r²SCAN, with Löwdin's projections of the states", "program": "our DFT code", "known_error": "In our tests on 61 crystals, our DFT code and VASP agreed within 0.05 eV on a centre and 1 point on a share nine times in ten, but another choice of orbitals often changes a share by 10 to 60% of itself, and typically moves a centre by 0.1 eV, or by 0.3 for an early metal's d and 0.7 for a metal's p."}, "notes": ["Our DFT code projects the states on free atoms' orbitals, made orthogonal by Löwdin's method, and our own script averages over energy, so counts and shares are approximate.", "A shell's centre is the mean energy of the middle 80% of its filled states, over all its element's atoms, and its marks are the means around their 10% and 90% points. Its count includes its share of the bonds, so a formally empty shell has one too.", "What a shell has below the lowest energy that is counted, as in the 2s bands of N, O and F, is left out, so its count can be short.", "Energies are from the valence-band top, and states are counted down to −12 eV, or −17 for Cs 5p and Rb 4p. A shell may have gaps between its marks, so its centre is a mean and needn't be a level. Weight in a distant band can pull a mark far out, and the centre too.", "The shares of the highest filled and the lowest empty state are means over any states that are degenerate with them. Those within 0.3 eV can differ, since a flatter band nearby can outweigh that state.", "The rest of the states lies in shells that aren't named, such as most elements' outer s, or in no orbital, as between the atoms. Most metals' empty p shells aren't projected on, so their neighbours' counts and shares take in part of that weight.", "The empty d shell of Cs isn't projected on, so the other atoms' shares take in part of that weight.", "These states are calculated without spin–orbit coupling, which would split Cs 5p and Rb 4p.", "The remaining notes are on the crystal's structure and ground state.", "r²SCAN can choose the wrong magnetic order, or give one to a crystal that really has none."], "caution": "The crystal's structure or ground state is in some doubt; see the notes after the results.", "structure": {"origin_choice": 2, "cell": {"a": 6.061, "b": 9.223, "c": 7.724}, "sites": [["Cs", "2a", 0.25, 0.25, 0.1683], ["Rb", "4e", 0.25, 0.042, 0.6674], ["Ru", "2b", 0.25, 0.75, 0.3227], ["F", "4e", 0.25, 0.5343, 0.3222], ["F", "4f", 0.5119, 0.25, 0.8584], ["F", "4f", 0.5195, 0.25, 0.4879]], "relaxed_in": "r²SCAN", "starting_structure": "a calculated one from the Alexandria database"}, "values": {"filled_shells": {"Cs 5p": {"electrons_per_atom": 5.9, "centre_eV": -8.67, "lower_mark_eV": -8.8, "upper_mark_eV": -7.0}, "Rb 4p": {"electrons_per_atom": 6.0, "centre_eV": -11.13, "lower_mark_eV": -11.3, "upper_mark_eV": -11.0}, "Ru 4d": {"electrons_per_atom": 6.0, "centre_eV": -2.39, "lower_mark_eV": -6.6, "upper_mark_eV": -0.1}, "F 2p": {"electrons_per_atom": 5.7, "centre_eV": -5.13, "lower_mark_eV": -6.5, "upper_mark_eV": -4.2}}, "shares_within_0.3_eV_of_the_valence_band_top_percent": {"Ru 4d": 79, "F 2p": 19, "the rest": 2}, "shares_within_0.3_eV_of_the_conduction_band_bottom_percent": {"Ru 4d": 84, "F 2p": 15, "the rest": 2}, "shares_of_the_highest_filled_state_percent": {"Ru 4d": 79, "F 2p": 20, "the rest": 1}, "shares_of_the_lowest_empty_state_percent": {"Ru 4d": 83, "F 2p": 15, "the rest": 2}, "other_spins_edge_below_the_valence_band_top_eV": 0.42, "other_spins_edge_above_the_conduction_band_bottom_eV": 1.55, "top_and_bottom_have_opposite_spins": false}, "ground_state": {"method": "r²SCAN", "program": "our DFT code", "energy_above_hull_meV_per_atom": 35, "magnetic_order": "ferromagnetic", "kind_of_order_is_decided_in_this_method": false}, "notes_on_the_results": {"notes": ["The highest energy at which Cs 5p holds most of the states is −8.61 eV, and the next band begins 1.60 eV above that. The highest energy at which Rb 4p holds most of the states is −10.91 eV, and the next band begins 2.05 eV above that.", "The remaining notes are on the crystal's structure and ground state.", "The magnetic order is undecided, since the lowest states are too close to rank with confidence.", "Without a U, the gap in r²SCAN of a compound with moments on an open d shell can be several times too narrow.", "The ground state leaves out spin–orbit coupling, which is strong on Ru, and can change or remove the moments, and with them the order and any gap."]}, "run_times": {"this_property": ["Our DFT code, r²SCAN single point with density of states (20 atoms, 80 k-points, 378-point k-mesh for the density of states, spin-polarised): 68 s on 16 vCPUs (Intel Xeon)."]}}